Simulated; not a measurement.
{"formula": "Rh4Zn3Ga", "space_group": "I4/mmm", "property": "Bader charges", "method": {"name": "r²SCAN, with Bader's analysis of the density", "program": "our DFT code", "known_error": "In our tests on over 100 crystals, our DFT code's and VASP's mean charges of an element differed by 0.01 e in the median, and by about 0.3 e at most, in perchlorates, where our DFT code's match a calculation with all the electrons."}, "notes": ["A Bader charge is not an oxidation state: in a salt it's usually smaller, and in an alloy it also counts how the atoms share the space.", "Our own script averages the atoms' charges, and gives any maximum of the density on a bond between two like atoms of a non-metal or metalloid to those atoms.", "Electrons between the atoms, as in an electride, count as an atom's unless the density has a maximum there."], "values": {"mean_charges_e": {"Rh": -0.52, "Zn": 0.48, "Ga": 0.64}, "mean_basin_volumes_Å3": {"Rh": 16.1, "Zn": 10.4, "Ga": 10.8}}, "structure": {"cell": {"a": 4.222, "c": 11.947}, "sites": [["Rh", "8g", 0, 0.5, 0.1238], ["Zn", "2a", 0, 0, 0], ["Zn", "4e", 0, 0, 0.2483], ["Ga", "2b", 0, 0, 0.5]], "relaxed_in": "r²SCAN", "starting_structure": "a calculated one from the Alexandria database"}, "ground_state": {"method": "r²SCAN", "program": "our DFT code", "energy_above_hull_meV_per_atom": 0, "magnetic_order": "none"}, "run_times": {"this_property": ["Our DFT code, r²SCAN single point with Bader charges (8 atoms, 864 k-points): 23 s on 4 vCPUs (AMD EPYC)."]}}